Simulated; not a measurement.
{"formula": "Mn3Ge", "space_group": "P6_3/mmc", "property": "pair of antisites", "of": {"defect": "Ge and Mn on each other's sites", "charge": 0}, "method": {"name": "r²SCAN supercell, relaxed in a fixed cell", "program": "dft", "known_error": "It wasn't checked against measurement; in seven tests a larger cell changed it by up to 0.34 eV, and may change it by more where the two atoms aren't neighbours or leave their sites."}, "notes": ["Two nearby atoms of unlike elements, from among Ge and Mn, were exchanged in a ferrimagnetic supercell of 64 atoms that repeats every 10.3 Å, and all atoms were relaxed in the fixed cell.", "The remaining notes are on the crystal's structure and ground state.", "A real form can lie above another if it is made at high pressure or temperature. DFT can also misrank two forms, as r²SCAN puts rutile above anatase, and hcp Co above bcc.", "r²SCAN can give a metal moments that are too large, or that the real one lacks, and can choose the wrong order.", "r²SCAN's large moments on Mn made several metals' volumes over 5% too large in our tests."], "caution": "The crystal's structure or ground state is in some doubt; see the notes after the results.", "structure": {"cell": {"a": 5.35, "c": 4.41}, "sites": [["Mn", "6h", 0.8339, 0.6678, 0.25], ["Ge", "2c", "1/3", "2/3", 0.25]], "relaxed_in": "r²SCAN", "starting_structure": "a calculated one from the Materials Project"}, "values": {"energy_to_exchange_two_nearby_atoms_eV": 1.2}, "ground_state": {"method": "r²SCAN", "program": "dft", "energy_above_hull_meV_per_atom": 36, "magnetic_order": "ferrimagnetic"}, "notes_on_the_results": {"notes": ["The cheapest pair is Ge–Mn (2.66 Å), whose exchange takes 1.20 eV.", "The mean distance to the atoms that were nearest to each site goes from 2.69 to 2.68 Å with Mn on Ge's site (11 Mn and 1 Ge, which end at 2.57 to 2.79 Å) and from 2.68 to 2.70 Å with Ge on Mn's site (9 Mn and 3 Ge, which end at 2.56 to 2.96 Å).", "The exchanged atoms' moments: Mn −3.7 μB, against −3.7 on its own site. Each is counted in a sphere whose size follows the atom's shortest bond, so part of a change can come from that.", "A learned potential (PET-OMat) gave DFT its first guesses, and found no other low minimum by pushing the atoms around this pair, leaving aside any in which it goes back. Also relaxed: Ge–Mn (2.68 Å), 0.11 eV higher; another Ge–Mn (2.66 Å), 0.14 eV higher; Ge–Mn (2.76 Å), 0.15 eV higher.", "The remaining notes are on the crystal's structure and ground state.", "Another structure of this formula, one from our own calculations in space group I4/mmm, lies 29 meV per atom below the crystal.", "A non-collinear magnetic order, of which none was calculated, is likely to be lower.", "In its magnetic order, a distortion strains the crystal by up to 0.6% and shifts atoms by up to 0.06 Å, which is averaged out in the structure that is given."]}, "run_times": {"this_property": ["The learned potential PET-OMat, relaxations of a supercell with an antisite pair (64 atoms, 4 defect positions): 25 s on 16 vCPUs (Intel Xeon).", "r²SCAN relaxation in a fixed cell, 6 runs (64 atoms, 3×3×3 k-mesh, spin-polarised): from 3.0 min (5 steps) to 13 min (6 steps) on 16 vCPUs, summing to 42 min.", "r²SCAN relaxation in a fixed cell (64 atoms, 3×3×3 k-mesh, spin-polarised, 5 steps): 8 s on one H100 GPU.", "r²SCAN single point, 4 runs (64 atoms, spin-polarised): from 5 s (3×3×3 k-mesh) to 22 s (192 k-points) on one H100 GPU, summing to 40 s.", "r²SCAN single point (64 atoms, 3×3×3 k-mesh, spin-polarised): 1.9 min on 16 vCPUs (AMD EPYC).", "r²SCAN single point, 2 runs (8 atoms, spin-polarised): 8 s (216 k-points) and 42 s (1,536 k-points) on 4 vCPUs.", "r²SCAN single point, 3 runs (64 atoms, 192 k-points, spin-polarised): 4.5 to 5.9 min each on 32 vCPUs, summing to 16 min.", "Together these used 20 vCPU-hours and 48 s of an H100.", "Its runs, timed or not, include those on the perfect crystal."]}}